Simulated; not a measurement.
{"material": "amorphous SiO₂/largely crystalline HfO₂ with an oxide layer of 75% Be and 25% Th", "family": "dipole layers between amorphous silica and largely crystalline hafnia", "design": {"dopant": "Be", "codopant": "Th", "share": 25}, "added_cations_1e14_per_cm2": {"Be": 5.44, "Th": 1.81}, "method": "Learned potentials made this structure. NEP89 quenched the two films, and PET-MAD relaxed them, and then, with every mass set to 25 u, melted the middle of the stack at 5000 K, held it at 3200 K for 4.5 ps, cooled it to 1400 K in 9 ps and then to 100 K, and relaxed it. r²SCAN at 500 eV (PAW, Γ point, dipole correction) then relaxed it for up to 12 steps, towards 0.12 eV/Å. Atoms tagged 0 stayed where the potentials put them, and those tagged 2 moved as one body. The undoped stacks' and crystalline oxides' values were calculated beforehand in the DFT code, with the same PAW files. A threshold shift is the vacuum step of a blank, which is the same stack with a layer of HfO₂, less this stack's.", "check_against_measurements": "This method missed its check: for six elements, differences between mean shifts were 0.32 V off, where 0.25 was allowed and predicting no change gives 0.44. That supports a large change's direction, and not its size. The other quantities are unchecked. No measured shift was compared for Be. No measured shift was compared for Th.", "limits": "There is no silicon channel, gate metal or fixed charge, and the layer was put at the interface by hand. The potentials have no explicit long-range electrostatics. PET-MAD's energies favour large dipoles more than r²SCAN's do, so it probably exaggerates differences between layers. The slab's free faces can set its gap. The melt's height is fixed by an assumed volume for each oxide, which the added thickness mostly repeats.", "note": "This is one small glass. Its step scatters from glass to glass by 0.6 to 1.2 V, depending on the layer, so only the mean of many is a prediction. A state's shares are as the DFT code divides it among the atoms, and another division would give other shares.", "zero_of_the_shifts": "The blank only adds HfO₂ to HfO₂, which should shift nothing, yet its vacuum step lies 0.26 ± 0.05 V from that of the stack with no layer, for an unknown cause. So the zero of these shifts is unsure by about that much, and those from the blank were mostly more negative than the measured ones. This layer's mean shift is negative from the blank and positive from the stack with no layer, so the calculation doesn't show which way it moves a threshold.", "threshold_shift_of_all_cells_V": {"mean": -0.109, "standard_error": 0.065, "cells": 127, "mean_from_the_stack_with_no_layer": 0.157}, "r2SCAN": {"vacuum_step_hafnia_less_silica_eV": -1.662, "slab_gap_eV": 4.188, "highest_filled_state_shares": {"O": 0.94, "Si": 0.05, "Hf": 0.0, "Be": 0.02, "Th": 0.0}, "lowest_empty_state_shares": {"O": 0.43, "Si": 0.0, "Hf": 0.51, "Be": 0.01, "Th": 0.04}, "threshold_shift_V": 0.372, "largest_force_left_eV_per_angstrom": 0.094, "dopants": {"Be": {"effective_coordination_number": 2.95, "oxygen_bond_angstrom": 1.546, "share_of_its_oxygens_on_Si": 0.47, "share_of_its_oxygens_on_Hf": 0.6}, "Th": {"effective_coordination_number": 6.5, "oxygen_bond_angstrom": 2.401, "share_of_its_oxygens_on_Si": 0.23, "share_of_its_oxygens_on_Hf": 0.69}}, "Si_O_Si_bridges": 42, "oxygens_on_one_Si": 12, "O_O_bonds": 0}, "structure_from_the_learned_potentials": {"cell_angstrom": [10.5, 10.5, 28.0], "elements": "O O O Si O Si Si Si Si O O O Si O O Si O O Si O Si O O Si O Si O Si O Si O O O O O Si O O Si O Si O O O O O O Si O O O O O O O Si O Si Si Si Si O Si O O O O O Si O O O O Hf O Hf Hf O O O O O O O O O Hf Hf O O O Hf O Hf O O O O Hf O Hf O O O Hf O Hf Hf O O O O Hf Hf Hf O Hf Hf O Hf O O O Hf Hf Hf O O O Hf O Hf O O O O O O O O Hf O O O Be Be O O O O O Th Be Be Be O O O O O Th Be", "tags": "101001111001011111000011000010001111110101010010000100011110101101010100221221221222211121211122222122112111212212211112111122121221112121111222111111111111111111", "positions_angstrom": [[3.002, 5.549, 9.749], [8.64, 5.703, 7.49], [1.707, 9.925, 9.429], [5.654, 4.928, 6.68], [6.681, 10.021, 8.789], [5.565, 0.704, 8.985], [6.427, 4.424, 13.26], [10.041, 6.728, 13.521], [1.659, 4.868, 9.153], [6.353, 4.644, 8.126], [8.553, 8.902, 7.371], [9.523, 1.882, 10.396], [1.719, 0.686, 8.47], [5.783, 1.196, 12.897], [6.806, 6.366, 11.292], [9.457, 0.386, 11.046], [4.297, 10.241, 9.312], [0.364, 10.323, 11.692], [2.967, 1.622, 5.901], [2.766, 3.223, 5.59], [8.082, 9.222, 8.869], [2.188, 3.916, 7.959], [7.641, 7.831, 9.546], [0.464, 2.63, 10.478], [8.873, 7.211, 5.342], [7.969, 4.474, 8.336], [9.904, 9.843, 5.33], [2.728, 4.519, 6.544], [7.889, 4.508, 12.561], [0.227, 0.651, 5.871], [0.451, 7.987, 6.712], [4.494, 1.259, 5.408], [5.523, 3.666, 12.15], [9.133, 9.926, 9.818], [8.364, 4.731, 9.907], [3.514, 7.009, 9.217], [1.531, 1.907, 9.544], [5.542, 8.743, 11.103], [8.563, 2.838, 5.948], [0.802, 2.522, 12.021], [8.208, 5.837, 5.919], [5.52, 1.712, 10.31], [2.876, 1.287, 7.496], [1.833, 3.645, 13.988], [8.455, 3.114, 7.562], [5.592, 3.574, 5.814], [9.51, 6.33, 11.996], [9.53, 8.482, 6.158], [0.432, 0.506, 7.487], [6.58, 5.996, 5.871], [1.726, 0.815, 5.209], [9.636, 8.259, 13.83], [4.114, 5.325, 6.805], [0.811, 6.047, 8.498], [7.326, 1.817, 5.533], [6.24, 7.498, 10.283], [5.15, 7.001, 9.163], [2.03, 2.389, 13.028], [4.05, 9.343, 10.676], [1.43, 6.865, 7.246], [5.029, 2.167, 11.815], [1.761, 5.754, 6.095], [8.212, 5.521, 11.347], [0.601, 4.191, 10.142], [8.563, 4.352, 5.263], [1.544, 9.9, 17.052], [5.712, 1.647, 7.647], [3.177, 7.994, 10.433], [5.797, 2.002, 6.076], [8.546, 0.322, 12.386], [2.737, 7.598, 7.876], [9.898, 2.016, 5.567], [8.264, 2.949, 20.977], [9.738, 9.948, 22.362], [5.208, 3.98, 16.8], [9.74, 2.948, 22.362], [1.901, 8.198, 21.259], [3.62, 0.604, 15.462], [0.534, 4.696, 22.73], [3.014, 6.448, 20.974], [5.609, 5.709, 13.819], [5.735, 6.45, 20.78], [8.593, 1.2, 22.79], [3.342, 4.698, 22.788], [8.262, 6.452, 20.978], [6.729, 6.549, 16.344], [5.691, 3.196, 18.687], [4.842, 6.143, 15.582], [0.533, 8.199, 22.733], [9.818, 0.521, 15.34], [5.734, 9.949, 20.781], [5.726, 10.086, 18.634], [4.087, 6.659, 17.615], [0.179, 6.246, 18.691], [0.487, 2.948, 20.774], [5.782, 1.198, 22.737], [3.016, 2.949, 20.974], [8.593, 8.201, 22.791], [4.488, 2.947, 22.364], [4.862, 1.422, 17.771], [7.151, 1.2, 21.266], [3.34, 1.199, 22.787], [1.426, 6.325, 17.037], [9.653, 5.613, 14.677], [7.153, 4.699, 21.264], [3.43, 7.665, 15.313], [3.203, 4.781, 17.722], [0.282, 10.048, 18.652], [0.485, 9.947, 20.775], [1.652, 4.751, 19.105], [0.485, 6.449, 20.775], [8.594, 4.701, 22.79], [7.664, 8.105, 17.363], [7.149, 8.2, 21.267], [1.903, 4.697, 21.259], [9.246, 9.168, 17.954], [2.708, 8.059, 17.293], [10.459, 10.09, 13.795], [9.69, 4.49, 18.776], [4.485, 9.948, 22.365], [1.401, 8.133, 19.009], [7.184, 4.419, 18.809], [3.166, 5.018, 15.647], [1.119, 4.918, 15.237], [1.902, 1.199, 21.258], [9.738, 6.449, 22.362], [6.791, 8.346, 19.088], [5.782, 4.698, 22.734], [7.35, 0.644, 14.663], [4.486, 6.447, 22.364], [5.737, 2.948, 20.78], [2.916, 0.902, 17.374], [3.852, 9.56, 18.127], [1.713, 1.148, 19.102], [3.34, 8.198, 22.786], [7.808, 2.071, 16.747], [0.533, 1.199, 22.73], [7.018, 1.231, 19.122], [9.115, 6.616, 17.488], [6.572, 9.744, 16.888], [0.508, 2.999, 18.482], [3.013, 9.949, 20.975], [8.262, 9.95, 20.978], [5.781, 8.198, 22.74], [7.237, 0.656, 13.137], [8.472, 1.057, 15.63], [3.116, 10.123, 11.713], [9.721, 1.386, 18.467], [10.481, 3.803, 16.514], [6.777, 3.575, 14.623], [1.653, 1.043, 13.838], [8.228, 4.646, 16.729], [2.193, 7.774, 14.328], [2.583, 0.016, 14.455], [1.746, 10.085, 10.945], [2.312, 2.864, 17.324], [1.738, 9.214, 14.284], [3.453, 2.27, 12.248], [1.218, 6.629, 13.838], [4.267, 4.33, 19.256], [5.671, 1.804, 15.423], [8.219, 1.495, 18.148]]}, "structure_after_r2SCAN": {"cell_angstrom": [10.5, 10.5, 28.0], "elements": "O O O Si O Si Si Si Si O O O Si O O Si O O Si O Si O O Si O Si O Si O Si O O O O O Si O O Si O Si O O O O O O Si O O O O O O O Si O Si Si Si Si O Si O O O O O Si O O O O Hf O Hf Hf O O O O O O O O O Hf Hf O O O Hf O Hf O O O O Hf O Hf O O O Hf O Hf Hf O O O O Hf Hf Hf O Hf Hf O Hf O O O Hf Hf Hf O O O Hf O Hf O O O O O O O O Hf O O O Be Be O O O O O Th Be Be Be O O O O O Th Be", "tags": "101001111001011111000011000010001111110101010010000100011110101101010100221221221222211121211122222122112111212212211112111122121221112121111222111111111111111111", "positions_angstrom": [[3.007, 5.538, 9.735], [8.64, 5.703, 7.49], [1.75, 9.912, 9.403], [5.654, 4.928, 6.68], [6.681, 10.021, 8.789], [5.571, 0.685, 8.964], [6.59, 4.205, 13.293], [10.187, 6.447, 13.529], [1.654, 4.86, 9.158], [6.353, 4.644, 8.126], [8.553, 8.902, 7.371], [9.561, 1.849, 10.522], [1.719, 0.686, 8.47], [5.879, 0.966, 12.838], [6.897, 6.311, 11.295], [9.511, 0.308, 11.055], [4.324, 10.204, 9.314], [0.421, 10.209, 11.658], [2.967, 1.622, 5.901], [2.766, 3.223, 5.59], [8.082, 9.222, 8.869], [2.188, 3.916, 7.959], [7.665, 7.831, 9.556], [0.501, 2.605, 10.526], [8.873, 7.211, 5.342], [7.969, 4.474, 8.336], [9.904, 9.843, 5.33], [2.728, 4.519, 6.544], [7.992, 4.357, 12.516], [0.227, 0.651, 5.871], [0.451, 7.987, 6.712], [4.494, 1.259, 5.408], [5.63, 3.472, 12.225], [9.163, 9.94, 9.77], [8.401, 4.671, 9.892], [3.535, 6.987, 9.2], [1.524, 1.895, 9.543], [5.58, 8.677, 11.119], [8.563, 2.838, 5.948], [0.931, 2.47, 12.045], [8.208, 5.837, 5.919], [5.578, 1.668, 10.29], [2.876, 1.287, 7.496], [2.044, 3.322, 14.091], [8.455, 3.114, 7.562], [5.592, 3.574, 5.814], [9.621, 6.155, 11.995], [9.53, 8.482, 6.158], [0.432, 0.506, 7.487], [6.58, 5.996, 5.871], [1.726, 0.815, 5.209], [9.776, 7.971, 13.876], [4.114, 5.325, 6.805], [0.811, 6.047, 8.498], [7.326, 1.817, 5.533], [6.285, 7.436, 10.294], [5.178, 6.963, 9.176], [2.141, 2.154, 13.026], [4.103, 9.29, 10.667], [1.43, 6.865, 7.246], [5.129, 2.001, 11.82], [1.761, 5.754, 6.095], [8.281, 5.427, 11.344], [0.628, 4.168, 10.176], [8.563, 4.352, 5.263], [1.712, 9.35, 17.022], [5.712, 1.647, 7.647], [3.204, 7.962, 10.425], [5.797, 2.002, 6.076], [8.605, 0.103, 12.38], [2.737, 7.598, 7.876], [9.898, 2.016, 5.567], [8.475, 2.34, 20.947], [9.949, 9.339, 22.332], [5.364, 3.317, 16.82], [9.95, 2.339, 22.332], [2.111, 7.589, 21.229], [3.732, 0.209, 15.378], [0.744, 4.087, 22.699], [3.224, 5.839, 20.944], [5.799, 5.512, 13.814], [5.945, 5.841, 20.75], [8.803, 0.59, 22.76], [3.552, 4.089, 22.758], [8.473, 5.842, 20.948], [6.892, 5.999, 16.366], [5.904, 2.562, 18.684], [4.956, 5.911, 15.543], [0.744, 7.59, 22.702], [9.907, 0.229, 15.267], [5.944, 9.34, 20.751], [5.922, 9.492, 18.585], [4.272, 6.164, 17.595], [0.387, 5.629, 18.688], [0.698, 2.338, 20.744], [5.992, 0.589, 22.707], [3.226, 2.34, 20.944], [8.804, 7.592, 22.761], [4.698, 2.338, 22.334], [5.045, 0.83, 17.738], [7.362, 0.591, 21.236], [3.551, 0.59, 22.757], [1.617, 5.814, 17.016], [9.821, 5.284, 14.644], [7.363, 4.09, 21.234], [3.503, 7.351, 15.33], [3.491, 4.205, 17.667], [0.449, 9.508, 18.621], [0.695, 9.338, 20.745], [1.897, 4.179, 19.051], [0.696, 5.84, 20.745], [8.805, 4.092, 22.759], [7.877, 7.547, 17.336], [7.36, 7.591, 21.237], [2.114, 4.088, 21.229], [9.444, 8.684, 17.81], [2.846, 7.551, 17.345], [10.574, 9.811, 13.734], [9.898, 3.898, 18.834], [4.695, 9.339, 22.335], [1.55, 7.566, 19.006], [7.372, 3.816, 18.79], [3.46, 4.63, 15.601], [1.26, 4.624, 15.251], [2.112, 0.59, 21.228], [9.949, 5.84, 22.332], [7.045, 7.779, 19.076], [5.993, 4.089, 22.704], [7.373, 0.274, 14.649], [4.696, 5.838, 22.334], [5.948, 2.339, 20.75], [3.103, 0.347, 17.331], [4.02, 9.025, 18.137], [1.906, 0.584, 19.061], [3.551, 7.589, 22.756], [7.928, 1.612, 16.758], [0.744, 0.59, 22.7], [7.228, 0.616, 19.083], [9.301, 6.05, 17.544], [6.696, 9.088, 16.842], [0.719, 2.456, 18.438], [3.223, 9.34, 20.944], [8.472, 9.34, 20.948], [5.992, 7.589, 22.709], [7.291, 0.363, 13.123], [8.527, 0.655, 15.587], [3.164, 10.055, 11.709], [9.91, 0.854, 18.421], [10.666, 3.439, 16.503], [6.952, 3.305, 14.617], [1.753, 0.779, 13.769], [8.372, 4.132, 16.722], [2.31, 7.498, 14.294], [2.712, -0.284, 14.3], [1.802, 10.004, 10.914], [2.516, 2.32, 17.27], [1.88, 8.924, 14.132], [3.562, 2.092, 12.251], [1.36, 6.334, 13.833], [4.492, 3.738, 19.232], [5.701, 1.501, 15.349], [8.407, 0.964, 18.109]]}, "run_times": ["melt and quench of 2 cells with the learned potential PET-MAD, 64 runs (162 atoms): 2,350 to 7,315 s each on 4 vCPUs (AMD EPYC, Intel Xeon).", "r²SCAN relaxation, 128 runs (162 atoms): 141 to 1,270 s each on 16 vCPUs (AMD EPYC, Intel Xeon).", "HSE06 single point, 4 runs (162 atoms): 645 to 1,052 s each on 16 vCPUs (AMD EPYC, Intel Xeon)."]}